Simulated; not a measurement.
{"formula": "C9H12BrN3O4S", "space_group": "P-1", "property": "relaxed structure and formation energy", "method": {"name": "r²SCAN+rVV10", "program": "dft", "known_error": "On molecular and organic crystals with hydrogen in our tests, none with a Hubbard U, it put 14 formation energies 0.1 eV per atom below their measured enthalpies, and made volumes 5% too small, on average. Its competing phases and elements may have used any of our builds. Put on one zero, their energies agreed within 0.13 meV per atom in nine of ten, but about one magnetic run in fifty ended in another state."}, "notes": ["The hull is built from a list of measured and predicted phases of these elements, in the same method. Most of those were relaxed by a learned potential and then loosely by DFT, which in a few left the potential's cell as it was.", "The formation energy leaves out zero-point energy, which matters with so much hydrogen.", "The cohesive energy is relative to free atoms, and not to free molecules.", "An organic compound can lie far above the hull and still keep, since its bonds change only over high barriers.", "The groups are judged by their atoms' distances, and leave out bonds to metals.", "A label such as C1 counts that element's sites, in the structure's order.", "The formation energy is relative to graphite, H₂ molecules, O₂ molecules, N₂ molecules, orthorhombic S₈ and solid Br₂.", "Our list of phases has no other structure of this formula, so none was compared.", "In a crystal of molecules, the gap in r²SCAN+rVV10 was typically 35 to 45% narrower than by G₀W₀ in our tests."], "values": {"formation_energy_eV_per_atom": -0.259, "energy_above_hull_meV_per_atom": 321, "cohesive_energy_eV_per_atom": 4.52, "band_gap_eV": 2.79, "gap_is_direct": false, "least_direct_gap_eV": 2.83, "density_g_per_cm3": 1.91, "volume_Å3_per_atom": 9.79, "magnetic_order": "none", "covalent_groups_of_non_metals_per_formula_unit": {"C9H12BrN3O4S": 1}, "dimensions_of_bonding": 0, "is_polar": false, "nearest_neighbours_Å": {"C–H": 1.08, "C–O": 1.22, "C–N": 1.3, "C–C": 1.35, "O–S": 1.43, "C–Br": 1.9}, "neighbours": {"C1": "1 H at 1.08 Å and 2 N at 1.30 and 1.39 Å (N–C–N 111°)", "C2": "1 H at 1.08 Å, 1 N at 1.37 Å and 1 C at 1.38 Å (N–C–C 105°)", "C3 and C6": "3 H at 1.09 to 1.10 Å and 1 N at 1.47 Å", "C4": "2 C at 1.38 and 1.43 Å and 1 N at 1.39 Å", "C5": "3 H at 1.09 Å and 1 O at 1.44 Å", "C7": "1 H at 1.09 Å and 2 C at 1.35 and 1.43 Å (C–C–C 132°)", "C8": "2 C at 1.35 and 1.48 Å (118° apart) and 1 Br at 1.90 Å", "C9": "2 O at 1.22 and 1.34 Å (123° apart) and 1 C at 1.48 Å", "H1, H2, H3, H4, H5, H6, H7, H8, H9, H10, H11 and H12": "1 C at 1.08 to 1.10 Å", "O1 and O2": "1 S at 1.43 Å", "O3": "2 C at 1.34 and 1.44 Å (114° apart)", "O4": "1 C at 1.22 Å", "N1 and N2": "2 C at 1.37 to 1.47 Å (107 to 113° apart) and 1 S at 1.62 to 1.70 Å", "N3": "2 C at 1.30 and 1.39 Å (106° apart)", "S": "2 O at 1.43 Å (122° apart) and 2 N at 1.62 and 1.70 Å", "Br": "1 C at 1.90 Å"}, "lowest_mixture_of_other_formulas": [{"formula": "(NH4)2SO4", "space_group": "Pna2_1", "share_of_atoms": 0.5, "formation_energy_eV_per_atom": -0.92, "structure_is_from": "the Materials Project"}, {"formula": "C", "share_of_atoms": 0.3}, {"formula": "NH4Br", "space_group": "P-43m", "share_of_atoms": 0.2, "formation_energy_eV_per_atom": -0.6, "structure_is_from": "the Materials Project"}], "energy_above_that_mixture_meV_per_atom": 321}, "structure": {"cell": {"a": 6.293, "b": 9.404, "c": 10.718, "alpha": 91.22, "beta": 102.76, "gamma": 107.41}, "sites": [["C", "2i", 0.0429, 0.1571, 0.4104], ["C", "2i", 0.1039, 0.6565, 0.6308], ["C", "2i", 0.1614, 0.9625, 0.9052], ["C", "2i", 0.1769, 0.7316, 0.5312], ["C", "2i", 0.2304, 0.3367, 0.8343], ["C", "2i", 0.2634, 0.7365, 0.964], ["C", "2i", 0.3303, 0.693, 0.4667], ["C", "2i", 0.4295, 0.7558, 0.3736], ["C", "2i", 0.4225, 0.316, 0.6755], ["H", "2i", 0.0177, 1.0044, 0.8701], ["H", "2i", 0.0691, 0.3289, 0.7667], ["H", "2i", 0.1403, 0.082, 0.4013], ["H", "2i", 0.1395, 0.5614, 0.6744], ["H", "2i", 0.1921, 0.622, 0.9855], ["H", "2i", 0.1969, 0.2814, 0.9193], ["H", "2i", 0.2554, 1.0193, 1.0001], ["H", "2i", 0.2752, 0.9859, 0.8392], ["H", "2i", 0.3333, 0.4538, 0.8602], ["H", "2i", 0.3673, 0.7409, 0.8935], ["H", "2i", 0.3704, 0.8021, 0.0528], ["H", "2i", 0.3766, 0.5951, 0.499], ["O", "2i", 0.1744, 0.4505, 0.1741], ["O", "2i", 0.3118, 0.2281, 0.2137], ["O", "2i", 0.3568, 0.2585, 0.7791], ["O", "2i", 0.3683, 0.4202, 0.6284], ["N", "2i", 0.0385, 0.2732, 0.3328], ["N", "2i", 0.0782, 0.8017, 0.919], ["N", "2i", 0.0817, 0.8465, 0.5072], ["S", "2i", 0.1341, 0.2965, 0.1956], ["Br", "2i", 0.3875, 0.9306, 0.3012]], "relaxed_in": "r²SCAN+rVV10", "before_relaxation": {"source": "a measured one from the Crystallography Open Database", "space_group": "P-1", "cell": {"a": 6.379, "b": 9.63, "c": 10.914, "alpha": 90.1, "beta": 101.33, "gamma": 106.31}, "sites": [["C", "2i", 0.0376, 0.1583, 0.4125], ["C", "2i", 0.1101, 0.6609, 0.6289], ["C", "2i", 0.1552, 0.953, 0.8982], ["C", "2i", 0.1793, 0.7317, 0.53], ["C", "2i", 0.2326, 0.3306, 0.836], ["C", "2i", 0.2537, 0.728, 0.9562], ["C", "2i", 0.3299, 0.6921, 0.4639], ["C", "2i", 0.4253, 0.7531, 0.3713], ["C", "2i", 0.426, 0.3172, 0.6789], ["H", "2i", 0.0299, 0.9908, 0.8743], ["H", "2i", 0.0986, 0.3262, 0.7759], ["H", "2i", 0.1185, 0.0927, 0.4067], ["H", "2i", 0.1502, 0.582, 0.6644], ["H", "2i", 0.188, 0.6283, 0.9704], ["H", "2i", 0.1946, 0.2827, 0.909], ["H", "2i", 0.2434, 0.9992, 0.977], ["H", "2i", 0.2447, 0.9717, 0.8356], ["H", "2i", 0.315, 0.4301, 0.8591], ["H", "2i", 0.3444, 0.7332, 0.8949], ["H", "2i", 0.3444, 0.7778, 0.0331], ["H", "2i", 0.3677, 0.609, 0.4906], ["O", "2i", 0.1675, 0.4417, 0.1781], ["O", "2i", 0.2975, 0.2226, 0.215], ["O", "2i", 0.3665, 0.2602, 0.7823], ["O", "2i", 0.3687, 0.4166, 0.6318], ["N", "2i", 0.0325, 0.2698, 0.3337], ["N", "2i", 0.0756, 0.7966, 0.9103], ["N", "2i", 0.0836, 0.8443, 0.5046], ["S", "2i", 0.126, 0.2922, 0.1994], ["Br", "2i", 0.3877, 0.926, 0.302]]}}, "measured": ["Measured at an unlisted temperature: a = 6.379 Å, b = 9.630 Å, c = 10.914 Å, α = 90.10°, β = 101.33° and γ = 106.31° (Jiang et al., Organic letters, 2012; COD 1507604). The relaxed volume is 6.7% smaller. In the measured cell, the relaxed fractional coordinates put every atom but H within 0.12 Å of its measured place, and every H within 0.31 Å. A measured place of H is often rough, above all where it was found with X-rays, which hardly see H and put it too near the atom that it is bonded to."], "notes_on_the_results": {"notes": ["DFT reaches this structure both by itself and after a learned potential has taken the relaxation's first steps. No distortion of lower symmetry was looked for, except any that an order of spins or orbitals brings, so the crystal may be unstable against one.", "Its volume ends 7% smaller than in the measured structure from which it began. The calculation leaves out thermal and zero-point expansion.", "The strongest bonds, judged by their lengths, form separate C₉H₁₂O₄N₃SBr groups, and the shortest contact between those is H–O at 2.17 Å. Between atoms other than H it is C–O at 2.93 Å.", "No moments survive from a start with parallel spins.", "The band gap is indirect, from Γ to the zone-boundary point k = (0.5, 0, 0). The least direct gap lies at the zone-boundary point k = (0, 0.5, −0.5). Here k is in the reciprocal axes of the conventional cell."]}, "run_times": {"relaxation_and_ground_state": ["The learned potential PET-MAD, first guess at the structure, which DFT may not use (60 atoms): 36 s on 4 vCPUs (Intel Xeon).", "r²SCAN+rVV10 single point, 2 runs (60 atoms, spin-polarised): 11 s (18 k-points) and 17 s (16 k-points) on 16 vCPUs.", "r²SCAN+rVV10 relaxation, 5 runs (60 atoms): from 11 s (18 k-points, 2 steps) to 43 s (16 k-points, 15 steps) on 16 vCPUs (AMD EPYC), summing to 2.2 min.", "r²SCAN+rVV10 single point with band energies, 2 runs (60 atoms, 18 k-points): 16 s (bands at 60 k-points) and 22 s (bands at 84 k-points) on 16 vCPUs (AMD EPYC).", "Together these used 55 vCPU-minutes."]}}